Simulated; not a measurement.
{"material": "amorphous SiO₂/largely crystalline HfO₂ with an oxide layer of 50% Gd and 50% Sm, at 3.6×10¹⁴ cations/cm²", "family": "thinner and thicker dipole layers between amorphous silica and largely crystalline hafnia", "design": {"dopant": "Sm", "codopant": "Gd", "share": 50, "cations": 4}, "added_cations_1e14_per_cm2": {"Gd": 1.81, "Sm": 1.81}, "method": "Learned potentials made this structure. NEP89 quenched the two films, and PET-MAD relaxed them, and then, with every mass set to 25 u, melted the middle of the stack at 5000 K, held it at 3200 K for 4.5 ps, cooled it to 1400 K in 9 ps and then to 100 K, and relaxed it. r²SCAN in VASP at 420 eV (PAW, Γ point, dipole correction) then relaxed it for up to 12 steps, towards 0.12 eV/Å. Atoms tagged 0 stayed where the potentials put them, and those tagged 2 moved as one body. A threshold shift is the vacuum step of a blank, which is the same stack with a layer of HfO₂, less this stack's. The learned potential is poor for open 4f shells, so it melted Y in place of Gd, and only the DFT relaxation tells the two apart. There Gd is trivalent, with its 4f electrons held in the core, so their levels are left out of the gap. The learned potential is poor for open 4f shells, so it melted Y in place of Sm, and only the DFT relaxation tells the two apart. There Sm is trivalent, with its 4f electrons held in the core, so their levels are left out of the gap. Our DFT code has no PAW file of Eu, Gd or Yb with 4f in the core, so VASP calculated these cells. The undoped ones are our DFT code's. The blank's layer has as many cations as this one. What HSE06 adds to the blank is taken from a blank with eight. No cell was tested for whether bonds still join the silica to the hafnia.", "check_against_measurements": "At this dose the method failed its check. With La, Al and Y, mean shifts from the blank were 0.165 V off, where predicting no shift gives 0.166, though the three came out in the measured order. From the stack with no layer, which wasn't the check's zero, they were 0.05 V off. The measured values were interpolated or scaled from other doses, and the other elements and quantities are unchecked at this one. Measured with Gd alone, in other stacks: about −0.35 V from a cap of unknown dose, though +0.11 V without the gate's silicon overlayer (Caraveo-Frescas et al., Applied Physics Letters, 2012). No measured shift was compared for Sm.", "limits": "There is no silicon channel, gate metal or fixed charge, and the layer was put at the interface by hand. The potentials have no explicit long-range electrostatics. PET-MAD's energies favour large dipoles more than r²SCAN's do, so it probably exaggerates differences between layers. The slab's free faces can set its gap. The melt's height is fixed by an assumed volume for each oxide, which the added thickness mostly repeats.", "note": "This is one small glass. Its step scatters from glass to glass by 0.6 to 1.2 V, depending on the layer, so only the mean of many is a prediction. A state's shares are of its weight inside VASP's PAW spheres, and another division would give other shares.", "caution": "Some of these results are doubtful; see the notes after them.", "zero_of_the_shifts": "The blank only adds HfO₂ to HfO₂, which should shift nothing, yet its vacuum step lies 0.21 ± 0.05 V from that of the stack with no layer, for an unknown cause. So the zero of these shifts is unsure by about that much, and those from the blank were mostly more negative than the measured ones.", "threshold_shift_of_all_cells_V": {"mean": -0.301, "standard_error": 0.076, "cells": 128, "mean_from_the_stack_with_no_layer": -0.088}, "r2SCAN": {"vacuum_step_hafnia_less_silica_eV": -0.859, "slab_gap_eV": 4.171, "highest_filled_state_shares": {"O": 0.88, "Si": 0.0, "Hf": 0.02, "Gd": 0.03, "Sm": 0.07}, "lowest_empty_state_shares": {"O": 0.14, "Si": 0.0, "Hf": 0.84, "Gd": 0.02, "Sm": 0.0}, "threshold_shift_V": -0.538, "largest_force_left_eV_per_angstrom": 0.093, "dopants": {"Gd": {"effective_coordination_number": 4.72, "oxygen_bond_angstrom": 2.283, "share_of_its_oxygens_on_Si": 0.5, "share_of_its_oxygens_on_Hf": 0.6}, "Sm": {"effective_coordination_number": 4.88, "oxygen_bond_angstrom": 2.301, "share_of_its_oxygens_on_Si": 0.64, "share_of_its_oxygens_on_Hf": 0.55}}, "Si_O_Si_bridges": 44, "oxygens_on_one_Si": 8, "O_O_bonds": 0}, "structure_from_the_learned_potentials": {"cell_angstrom": [10.5, 10.5, 28.0], "elements": "O Si Si Si O O O Si O O O Si Si O Si O Si Si Si O Si O O Si O O O Si Si O O O O O Si O O Si O O Si O O O O Si O O Si O O O O Si O Si O O O Si Si O O Si O O O O O O O O O O O O O O O Hf O O O Hf O O O Hf O O Hf O Hf O O O O Hf O O O Hf O O Hf O O Hf Hf Hf O O O Hf O Hf O O O O O Hf Hf Hf Hf O O O Hf Hf O O Hf O O O Hf Hf Hf O Hf O O O Gd O O Sm O O Sm Gd O O", "tags": "0011110000011011100100011010011000111010011111001101010011111000110111101221211111121212122121112112222112212112212122121212211112221222112122211111111111", "positions_angstrom": [[3.377, 3.662, 5.945], [4.443, 4.417, 6.929], [6.997, 6.394, 9.111], [3.522, 10.306, 14.314], [5.794, 7.686, 11.994], [1.405, 5.566, 11.725], [4.053, 10.207, 8.393], [3.452, 9.07, 7.39], [10.32, 10.194, 5.758], [0.429, 7.787, 7.042], [9.6, 4.135, 7.256], [4.32, 8.402, 12.011], [4.687, 0.166, 9.82], [0.727, 4.237, 5.301], [5.999, 3.267, 12.31], [3.827, 1.368, 10.556], [1.38, 7.224, 11.525], [1.226, 7.245, 8.39], [0.24, 4.218, 8.375], [3.492, 5.214, 13.39], [5.361, 7.169, 6.873], [0.87, 9.965, 8.213], [9.397, 2.346, 5.268], [7.398, 7.946, 11.657], [0.366, 1.391, 10.215], [4.699, 8.564, 6.486], [8.35, 1.716, 10.767], [9.644, 3.925, 5.669], [10.428, 0.563, 8.888], [0.501, 7.759, 12.745], [9.004, 10.272, 9.273], [4.219, 6.012, 6.806], [7.773, 5.666, 7.9], [6.551, 6.678, 5.881], [3.481, 1.848, 12.084], [5.684, 3.137, 10.728], [10.019, 3.745, 9.723], [0.819, 9.331, 6.713], [4.821, 2.344, 12.949], [2.749, 7.837, 8.228], [1.814, 3.294, 6.148], [7.829, 7.134, 10.288], [2.968, 0.686, 13.048], [4.239, 9.021, 13.529], [5.994, 4.878, 12.759], [2.745, 4.726, 12.025], [6.019, 4.172, 6.536], [0.948, 5.666, 8.486], [7.809, 0.247, 10.275], [6.294, 0.454, 9.657], [9.992, 1.498, 7.635], [8.135, 7.339, 12.969], [1.41, 1.772, 5.737], [4.874, 4.294, 9.872], [2.364, 9.515, 6.262], [7.235, 5.285, 6.391], [2.984, 7.591, 11.697], [2.476, 3.116, 12.054], [0.901, 7.636, 9.994], [9.799, 2.54, 10.824], [4.996, 5.345, 14.034], [4.112, 3.984, 8.453], [5.928, 7.349, 8.401], [10.37, 1.303, 6.054], [6.122, 5.276, 9.806], [9.87, 3.304, 12.212], [1.483, 3.366, 7.746], [7.635, 9.555, 11.418], [4.48, 9.485, 10.865], [7.301, 2.853, 13.148], [3.746, 4.962, 10.781], [8.346, 4.826, 5.274], [10.272, 1.338, 16.873], [3.362, 5.283, 20.915], [10.36, 0.032, 20.912], [8.628, 3.925, 18.783], [6.86, 7.811, 20.725], [6.866, 6.193, 17.131], [8.382, 9.103, 18.408], [3.515, 7.843, 18.679], [6.026, 8.845, 16.824], [1.568, 1.392, 18.939], [5.095, 6.527, 19.016], [10.361, 3.809, 22.301], [2.219, 10.11, 15.221], [8.61, 2.516, 22.672], [1.608, 3.979, 19.054], [1.611, 1.146, 21.194], [3.417, 1.444, 17.086], [5.11, 7.768, 22.68], [3.362, 3.808, 22.297], [5.386, 6.713, 14.748], [5.113, 1.145, 21.195], [10.417, 6.639, 16.959], [1.572, 6.892, 19.041], [3.012, 9.511, 17.778], [3.36, 2.557, 20.711], [8.683, 10.444, 16.813], [5.045, 1.406, 19.105], [1.615, 4.956, 22.731], [3.361, 0.03, 20.909], [8.611, 6.401, 21.212], [1.61, 2.515, 22.665], [5.268, 3.826, 18.334], [1.582, 5.311, 17.578], [8.611, 10.212, 22.728], [10.362, 5.285, 20.919], [6.785, 7.816, 18.504], [10.36, 9.065, 22.307], [1.61, 0.318, 17.029], [0.03, 4.086, 17.049], [5.111, 2.514, 22.667], [10.354, 2.561, 20.714], [8.658, 5.1, 17.054], [5.112, 4.955, 22.73], [10.128, 7.905, 18.556], [10.352, 7.812, 20.726], [8.608, 7.769, 22.687], [8.68, 1.38, 19.02], [6.86, 2.559, 20.712], [7.489, 3.454, 16.599], [8.61, 1.149, 21.197], [7.013, 2.634, 18.536], [5.113, 6.397, 21.208], [6.862, 3.808, 22.3], [8.603, 6.606, 19.0], [5.17, 9.1, 19.067], [3.326, 6.606, 17.082], [4.922, 10.496, 17.579], [3.361, 9.064, 22.304], [6.863, 5.284, 20.917], [1.612, 10.211, 22.726], [10.328, 2.679, 18.562], [5.11, 10.211, 22.726], [1.608, 7.769, 22.679], [8.613, 4.957, 22.732], [4.96, 5.324, 16.991], [3.378, 2.799, 18.566], [6.861, 9.063, 22.306], [5.199, 4.231, 15.22], [1.611, 6.398, 21.209], [6.862, 0.031, 20.912], [3.359, 7.809, 20.723], [8.601, 8.652, 15.694], [9.929, 7.448, 14.643], [4.848, 0.252, 15.198], [9.034, 5.437, 14.946], [6.438, 2.05, 15.162], [6.749, 1.016, 17.263], [3.128, 4.154, 17.028], [8.522, 4.749, 13.044], [6.534, 8.738, 14.785], [0.223, 9.388, 17.364], [7.738, 0.368, 15.045]]}, "structure_after_r2SCAN": {"cell_angstrom": [10.5, 10.5, 28.0], "elements": "O Si Si Si O O O Si O O O Si Si O Si O Si Si Si O Si O O Si O O O Si Si O O O O O Si O O Si O O Si O O O O Si O O Si O O O O Si O Si O O O Si Si O O Si O O O O O O O O O O O O O O O Hf O O O Hf O O O Hf O O Hf O Hf O O O O Hf O O O Hf O O Hf O O Hf Hf Hf O O O Hf O Hf O O O O O Hf Hf Hf Hf O O O Hf Hf O O Hf O O O Hf Hf Hf O Hf O O O Gd O O Sm O O Sm Gd O O", "tags": "0011110000011011100100011010011000111010011111001101010011111000110111101221211111121212122121112112222112212112212122121212211112221222112122211111111111", "positions_angstrom": [[3.377, 3.662, 5.945], [4.443, 4.417, 6.929], [6.975, 6.364, 9.108], [3.35, 10.007, 14.168], [5.824, 7.63, 11.888], [1.32, 5.44, 11.574], [4.053, 10.207, 8.393], [3.452, 9.07, 7.39], [10.32, 10.194, 5.758], [0.429, 7.787, 7.042], [9.6, 4.135, 7.256], [4.295, 8.229, 11.857], [4.682, 0.125, 9.816], [0.727, 4.237, 5.301], [5.918, 3.108, 12.198], [3.765, 1.302, 10.505], [1.389, 7.107, 11.442], [1.226, 7.245, 8.39], [0.24, 4.218, 8.375], [3.3, 5.055, 13.351], [5.361, 7.169, 6.873], [0.87, 9.965, 8.213], [9.397, 2.346, 5.268], [7.433, 7.908, 11.591], [0.393, 1.36, 10.213], [4.699, 8.564, 6.486], [8.366, 1.684, 10.704], [9.644, 3.925, 5.669], [10.428, 0.563, 8.888], [0.614, 7.646, 12.721], [9.006, 10.249, 9.227], [4.219, 6.012, 6.806], [7.773, 5.666, 7.9], [6.551, 6.678, 5.881], [3.35, 1.702, 12.032], [5.721, 3.026, 10.599], [10.02, 3.708, 9.714], [0.819, 9.331, 6.713], [4.731, 2.186, 12.827], [2.749, 7.837, 8.228], [1.814, 3.294, 6.148], [7.874, 7.073, 10.247], [2.869, 0.503, 12.962], [4.042, 8.746, 13.372], [5.823, 4.704, 12.65], [2.602, 4.55, 11.971], [6.019, 4.172, 6.536], [0.948, 5.666, 8.486], [7.818, 0.215, 10.237], [6.287, 0.407, 9.664], [9.992, 1.498, 7.635], [8.14, 7.293, 12.91], [1.41, 1.772, 5.737], [4.871, 4.225, 9.865], [2.364, 9.515, 6.262], [7.235, 5.285, 6.391], [3.034, 7.349, 11.424], [2.317, 2.944, 12.034], [0.851, 7.631, 9.968], [9.817, 2.492, 10.81], [4.834, 5.171, 13.925], [4.112, 3.984, 8.453], [5.928, 7.349, 8.401], [10.37, 1.303, 6.054], [6.064, 5.286, 9.831], [9.891, 3.212, 12.212], [1.483, 3.366, 7.746], [7.669, 9.513, 11.371], [4.464, 9.426, 10.831], [7.227, 2.698, 13.011], [3.695, 4.72, 10.803], [8.346, 4.826, 5.274], [10.132, 1.0, 16.686], [3.176, 4.861, 20.675], [10.174, -0.39, 20.672], [8.466, 3.532, 18.612], [6.674, 7.388, 20.485], [6.668, 5.859, 16.951], [8.227, 8.717, 18.285], [3.319, 7.47, 18.457], [5.956, 8.563, 16.662], [1.394, 0.992, 18.736], [4.9, 6.143, 18.8], [10.175, 3.387, 22.061], [2.024, 9.759, 15.034], [8.424, 2.093, 22.432], [1.41, 3.569, 18.828], [1.425, 0.723, 20.955], [3.223, 1.083, 16.87], [4.924, 7.345, 22.44], [3.176, 3.385, 22.058], [5.274, 6.556, 14.53], [4.927, 0.722, 20.955], [10.325, 6.317, 16.794], [1.407, 6.48, 18.84], [2.841, 9.142, 17.561], [3.174, 2.134, 20.472], [8.514, 10.151, 16.735], [4.825, 0.997, 18.896], [1.429, 4.533, 22.492], [3.175, -0.393, 20.669], [8.425, 5.979, 20.972], [1.424, 2.093, 22.426], [5.086, 3.422, 18.197], [1.409, 4.93, 17.382], [8.425, 9.79, 22.489], [10.176, 4.863, 20.679], [6.613, 7.469, 18.29], [10.174, 8.642, 22.068], [1.442, -0.039, 16.848], [-0.174, 3.763, 16.861], [4.925, 2.092, 22.427], [10.168, 2.138, 20.474], [8.476, 4.792, 16.912], [4.926, 4.532, 22.49], [9.955, 7.545, 18.372], [10.166, 7.39, 20.486], [8.422, 7.346, 22.447], [8.512, 0.975, 18.76], [6.674, 2.136, 20.472], [7.29, 3.174, 16.466], [8.424, 0.726, 20.958], [6.843, 2.284, 18.35], [4.927, 5.974, 20.968], [6.676, 3.385, 22.06], [8.454, 6.201, 18.746], [4.972, 8.693, 18.839], [3.155, 6.236, 16.87], [4.742, 10.12, 17.382], [3.175, 8.641, 22.064], [6.677, 4.861, 20.677], [1.426, 9.788, 22.486], [10.157, 2.325, 18.346], [4.924, 9.788, 22.487], [1.422, 7.346, 22.439], [8.427, 4.534, 22.493], [4.783, 4.946, 16.92], [3.191, 2.396, 18.368], [6.675, 8.64, 22.066], [5.046, 4.044, 15.084], [1.425, 5.976, 20.969], [6.676, -0.392, 20.672], [3.173, 7.386, 20.484], [8.485, 8.359, 15.637], [9.987, 7.293, 14.652], [4.682, -0.086, 15.06], [8.888, 5.283, 14.872], [6.274, 1.758, 14.975], [6.556, 0.687, 17.101], [2.977, 3.786, 16.876], [8.422, 4.692, 12.899], [6.485, 8.46, 14.593], [0.063, 9.041, 17.215], [7.686, 0.091, 14.927]]}, "notes_on_the_results": {"known_limit": "Where our DFT code holds a lanthanide's 4f shell in the core, it uses pslibrary's PAW files with an added f projector. That projector was set by agreement with VASP, so a repeat in VASP isn't wholly independent. "}, "run_times": ["melt and quench of 2 cells with the learned potential PET-MAD, 64 runs (154 atoms): 2,703 to 4,880 s each on 4 vCPUs (AMD EPYC).", "r²SCAN relaxation in VASP, 128 runs (154 atoms): 825 to 3,685 s each on 16 vCPUs (AMD EPYC, Intel Xeon).", "HSE06 single point in VASP, 4 runs (154 atoms): 1,452 to 1,565 s each on 16 vCPUs (AMD EPYC)."]}